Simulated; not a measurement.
{"material": "amorphous SiO₂/largely crystalline HfO₂ with an oxide layer of 50% W and 50% Zr", "family": "dipole layers between amorphous silica and largely crystalline hafnia", "design": {"dopant": "W", "codopant": "Zr", "share": 50}, "added_cations_1e14_per_cm2": {"W": 3.63, "Zr": 3.63}, "method": "Learned potentials made this structure. NEP89 quenched the two films, and PET-MAD relaxed them, and then, with every mass set to 25 u, melted the middle of the stack at 5000 K, held it at 3200 K for 4.5 ps, cooled it to 1400 K in 9 ps and then to 100 K, and relaxed it. r²SCAN at 500 eV (PAW, Γ point, dipole correction) then relaxed it for up to 12 steps, towards 0.12 eV/Å. Atoms tagged 0 stayed where the potentials put them, and those tagged 2 moved as one body. The undoped stacks' and crystalline oxides' values were calculated beforehand in the DFT code, with the same PAW files. A threshold shift is the vacuum step of a blank, which is the same stack with a layer of HfO₂, less this stack's.", "check_against_measurements": "This method missed its check: for six elements, differences between mean shifts were 0.32 V off, where 0.25 was allowed and predicting no change gives 0.44. That supports a large change's direction, and not its size. The other quantities are unchecked. No measured shift was compared for W. No measured shift was compared for Zr.", "limits": "There is no silicon channel, gate metal or fixed charge, and the layer was put at the interface by hand. The potentials have no explicit long-range electrostatics. PET-MAD's energies favour large dipoles more than r²SCAN's do, so it probably exaggerates differences between layers. The slab's free faces can set its gap. The melt's height is fixed by an assumed volume for each oxide, which the added thickness mostly repeats.", "note": "This is one small glass. Its step scatters from glass to glass by 0.6 to 1.2 V, depending on the layer, so only the mean of many is a prediction. A state's shares are as the DFT code divides it among the atoms, and another division would give other shares.", "zero_of_the_shifts": "The blank only adds HfO₂ to HfO₂, which should shift nothing, yet its vacuum step lies 0.26 ± 0.05 V from that of the stack with no layer, for an unknown cause. So the zero of these shifts is unsure by about that much, and those from the blank were mostly more negative than the measured ones. This layer's mean shift is negative from the blank and positive from the stack with no layer, so the calculation doesn't show which way it moves a threshold.", "threshold_shift_of_all_cells_V": {"mean": -0.053, "standard_error": 0.065, "cells": 128, "mean_from_the_stack_with_no_layer": 0.211}, "r2SCAN": {"vacuum_step_hafnia_less_silica_eV": -0.722, "slab_gap_eV": 3.091, "highest_filled_state_shares": {"O": 0.95, "Si": 0.0, "Hf": 0.05, "W": 0.0, "Zr": 0.0}, "lowest_empty_state_shares": {"O": 0.37, "Si": 0.02, "Hf": 0.05, "W": 0.52, "Zr": 0.05}, "threshold_shift_V": -0.674, "largest_force_left_eV_per_angstrom": 0.115, "dopants": {"W": {"effective_coordination_number": 4.71, "oxygen_bond_angstrom": 1.841, "share_of_its_oxygens_on_Si": 0.2, "share_of_its_oxygens_on_Hf": 0.5}, "Zr": {"effective_coordination_number": 5.31, "oxygen_bond_angstrom": 2.084, "share_of_its_oxygens_on_Si": 0.19, "share_of_its_oxygens_on_Hf": 0.67}}, "Si_O_Si_bridges": 43, "oxygens_on_one_Si": 10, "O_O_bonds": 0}, "structure_from_the_learned_potentials": {"cell_angstrom": [10.5, 10.5, 30.0], "elements": "O O Si O Si O O O O O Si Si O O O O O O O Si O O Si O O O O O Si O O O O Si O Si O Si O O Si O O O Si O O O Si O Si Si Si Si Si O O O O O O O O O Si Si Si Si O Si O Si O O O Hf O O O O O O O Hf Hf O O O O O Hf Hf O O O O O O Hf Hf O O Hf O Hf O O Hf Hf O Hf Hf O O Hf O Hf O O Hf O O O O O O Hf O Hf O O Hf O O O Hf O Hf Hf O O Hf Hf O O W O O O O O O O O Zr W O Zr O W Zr O O O W O O O Zr O O O", "tags": "1110110010000111110001001100101010111010100110110100000000110000011111112122121211122221112122111121111112211221122212222121222211221112112221121111111111111111111111111111", "positions_angstrom": [[5.153, 2.653, 10.899], [10.383, 4.746, 9.653], [2.223, 0.504, 9.434], [2.556, 7.418, 8.686], [3.766, 1.885, 11.155], [8.298, 6.26, 18.528], [2.048, 0.667, 7.859], [3.734, 3.728, 5.926], [1.621, 9.557, 9.808], [0.396, 8.59, 7.642], [4.088, 7.032, 8.336], [5.14, 9.681, 6.807], [4.251, 5.845, 7.248], [3.808, 0.798, 12.379], [4.089, 8.728, 11.395], [10.362, 3.241, 11.985], [0.274, 7.314, 10.027], [1.497, 5.578, 11.659], [7.866, 5.01, 7.537], [4.957, 4.532, 6.61], [5.914, 10.472, 8.008], [8.171, 0.001, 9.33], [1.022, 4.642, 8.499], [4.654, 8.32, 7.546], [7.588, 2.086, 11.02], [6.41, 8.926, 10.184], [7.579, 8.41, 7.837], [7.849, 2.363, 8.276], [0.214, 1.808, 11.339], [9.134, 9.117, 5.765], [2.861, 3.193, 11.602], [1.551, 3.405, 7.587], [7.021, 4.314, 9.899], [1.189, 8.236, 8.99], [10.301, 10.012, 18.529], [0.119, 5.896, 10.838], [6.098, 6.992, 11.94], [7.139, 3.821, 8.356], [4.09, 5.395, 11.657], [9.204, 5.132, 5.394], [2.738, 4.722, 11.067], [6.347, 9.361, 5.731], [3.873, 10.435, 6.134], [2.434, 4.794, 9.442], [5.371, 7.897, 10.82], [7.524, 7.031, 5.65], [8.565, 2.724, 13.784], [1.592, 1.526, 10.518], [2.306, 0.413, 6.276], [3.742, 0.919, 9.809], [7.704, 5.474, 5.988], [7.001, 9.549, 8.832], [0.225, 5.644, 5.781], [2.143, 3.384, 6.046], [7.676, 8.526, 6.212], [5.615, 3.677, 7.827], [6.231, 4.824, 5.581], [2.024, 1.841, 5.542], [4.931, 6.845, 9.666], [9.842, 1.686, 9.986], [0.423, 7.21, 5.325], [0.58, 5.734, 7.375], [1.295, 9.807, 5.61], [1.266, 4.502, 5.217], [0.193, 8.676, 6.05], [5.422, 5.647, 12.527], [6.56, 3.337, 11.104], [8.305, 1.558, 9.64], [9.484, 5.709, 12.013], [1.716, 5.702, 17.212], [8.35, 5.051, 14.645], [3.758, 9.679, 12.668], [9.186, 6.904, 22.949], [2.223, 7.129, 16.734], [7.437, 9.657, 24.722], [5.689, 8.368, 24.343], [3.793, 0.482, 21.057], [2.191, 4.384, 22.759], [0.145, 5.531, 17.0], [3.94, 1.974, 24.781], [4.498, 8.004, 17.995], [4.46, 2.552, 17.556], [2.033, 2.272, 17.626], [9.193, 3.125, 24.347], [0.438, 0.54, 23.248], [5.694, 4.376, 22.762], [0.442, 1.974, 24.776], [6.101, 0.883, 16.319], [6.857, 8.735, 19.363], [5.475, 0.792, 19.147], [9.187, 8.369, 24.341], [9.18, 9.896, 20.46], [3.934, 9.658, 24.717], [7.438, 7.216, 24.769], [3.831, 5.648, 21.114], [2.66, 10.445, 18.793], [2.308, 5.391, 18.763], [4.101, 8.444, 20.786], [7.438, 5.785, 23.242], [5.672, 9.824, 20.562], [8.748, 1.385, 19.32], [6.415, 8.496, 16.193], [3.68, 6.945, 19.522], [2.021, 8.1, 19.274], [2.278, 9.596, 20.627], [3.936, 7.218, 24.768], [3.938, 4.414, 24.714], [3.491, 1.761, 19.184], [10.395, 2.376, 18.744], [0.434, 9.66, 24.713], [3.937, 5.787, 23.242], [6.556, 7.302, 17.967], [7.419, 5.608, 21.14], [7.442, 1.972, 24.784], [3.939, 0.54, 23.255], [0.44, 4.415, 24.71], [6.392, 4.544, 15.152], [5.692, 9.627, 22.764], [2.189, 6.907, 22.945], [5.693, 3.122, 24.349], [2.191, 1.654, 22.96], [9.458, 7.979, 20.369], [5.688, 6.901, 22.952], [7.413, 0.14, 21.188], [2.186, 9.63, 22.759], [9.191, 4.379, 22.759], [2.191, 3.126, 24.345], [5.692, 1.651, 22.967], [5.746, 4.523, 20.52], [4.672, 3.302, 15.179], [9.189, 1.655, 22.963], [7.44, 0.537, 23.256], [0.561, 5.592, 21.099], [9.804, 0.277, 15.087], [7.045, 0.035, 14.22], [2.187, 8.37, 24.338], [0.482, 0.071, 21.071], [6.969, 1.76, 18.199], [0.438, 5.789, 23.237], [7.443, 4.413, 24.717], [9.182, 9.63, 22.762], [9.194, 6.023, 20.323], [2.744, 8.95, 17.35], [0.439, 7.219, 24.764], [4.902, 9.291, 13.748], [9.546, 4.309, 13.36], [2.365, 1.809, 14.998], [6.759, 5.654, 16.667], [1.152, 9.681, 16.182], [9.765, 2.832, 16.958], [0.26, 0.798, 12.595], [6.74, 3.389, 19.277], [8.325, 0.356, 17.059], [9.124, 8.197, 16.652], [8.857, 4.71, 17.219], [5.686, 9.864, 15.357], [5.262, 5.796, 14.106], [2.138, 4.347, 20.665], [6.463, 4.313, 12.43], [3.208, 2.902, 16.215], [1.223, 0.304, 14.256], [0.434, 4.41, 14.315], [2.32, 9.433, 13.362], [9.677, 4.185, 19.174], [9.817, 9.753, 16.81], [4.046, 3.314, 20.338], [7.32, 3.069, 16.447], [1.546, 2.562, 20.052], [8.068, 1.427, 15.213], [2.53, 4.58, 16.282], [5.493, 5.987, 19.151], [3.958, 9.94, 16.067]]}, "structure_after_r2SCAN": {"cell_angstrom": [10.5, 10.5, 30.0], "elements": "O O Si O Si O O O O O Si Si O O O O O O O Si O O Si O O O O O Si O O O O Si O Si O Si O O Si O O O Si O O O Si O Si Si Si Si Si O O O O O O O O O Si Si Si Si O Si O Si O O O Hf O O O O O O O Hf Hf O O O O O Hf Hf O O O O O O Hf Hf O O Hf O Hf O O Hf Hf O Hf Hf O O Hf O Hf O O Hf O O O O O O Hf O Hf O O Hf O O O Hf O Hf Hf O O Hf Hf O O W O O O O O O O O Zr W O Zr O W Zr O O O W O O O Zr O O O", "tags": "1110110010000111110001001100101010111010100110110100000000110000011111112122121211122221112122111121111112211221122212222121222211221112112221121111111111111111111111111111", "positions_angstrom": [[5.167, 2.626, 10.913], [10.388, 4.756, 9.648], [2.244, 0.499, 9.424], [2.556, 7.418, 8.686], [3.766, 1.874, 11.145], [8.425, 6.265, 18.46], [2.048, 0.667, 7.859], [3.734, 3.728, 5.926], [1.621, 9.564, 9.807], [0.396, 8.59, 7.642], [4.088, 7.032, 8.336], [5.14, 9.681, 6.807], [4.251, 5.845, 7.248], [3.771, 0.776, 12.362], [4.106, 8.696, 11.378], [10.436, 3.276, 11.942], [0.272, 7.328, 10.014], [1.526, 5.607, 11.631], [7.866, 5.01, 7.537], [4.957, 4.532, 6.61], [5.914, 10.472, 8.008], [8.179, 0.001, 9.32], [1.022, 4.642, 8.499], [4.654, 8.32, 7.546], [7.604, 2.078, 11.009], [6.42, 8.922, 10.181], [7.579, 8.41, 7.837], [7.849, 2.363, 8.276], [0.264, 1.837, 11.303], [9.134, 9.117, 5.765], [2.883, 3.197, 11.603], [1.551, 3.405, 7.587], [7.013, 4.306, 9.899], [1.189, 8.236, 8.99], [10.451, 10.116, 18.46], [0.141, 5.914, 10.819], [6.135, 6.966, 11.909], [7.139, 3.821, 8.356], [4.111, 5.389, 11.659], [9.204, 5.132, 5.394], [2.757, 4.724, 11.061], [6.347, 9.361, 5.731], [3.873, 10.435, 6.134], [2.44, 4.786, 9.436], [5.393, 7.875, 10.808], [7.524, 7.031, 5.65], [8.665, 2.765, 13.744], [1.628, 1.589, 10.441], [2.306, 0.413, 6.276], [3.769, 0.886, 9.81], [7.704, 5.474, 5.988], [7.001, 9.549, 8.832], [0.225, 5.644, 5.781], [2.143, 3.384, 6.046], [7.676, 8.526, 6.212], [5.615, 3.677, 7.827], [6.231, 4.824, 5.581], [2.024, 1.841, 5.542], [4.948, 6.83, 9.65], [9.86, 1.691, 9.974], [0.423, 7.21, 5.325], [0.58, 5.734, 7.375], [1.295, 9.807, 5.61], [1.266, 4.502, 5.217], [0.193, 8.676, 6.05], [5.447, 5.639, 12.523], [6.571, 3.321, 11.104], [8.323, 1.554, 9.634], [9.507, 5.749, 11.986], [1.852, 5.706, 17.129], [8.461, 5.1, 14.595], [3.81, 9.651, 12.656], [9.298, 6.883, 22.862], [2.354, 7.141, 16.66], [7.548, 9.635, 24.636], [5.8, 8.346, 24.256], [3.908, 0.474, 20.973], [2.302, 4.363, 22.672], [0.28, 5.514, 16.93], [4.052, 1.953, 24.695], [4.635, 8.033, 17.921], [4.592, 2.564, 17.489], [2.168, 2.271, 17.539], [9.304, 3.104, 24.26], [0.549, 0.519, 23.162], [5.806, 4.354, 22.676], [0.554, 1.953, 24.689], [6.23, 0.915, 16.234], [7.005, 8.744, 19.297], [5.604, 0.787, 19.068], [9.298, 8.347, 24.254], [9.279, 9.89, 20.39], [4.045, 9.637, 24.63], [7.549, 7.195, 24.683], [3.943, 5.651, 21.024], [2.794, 10.444, 18.711], [2.434, 5.394, 18.675], [4.212, 8.44, 20.699], [7.55, 5.764, 23.156], [5.788, 9.816, 20.48], [8.824, 1.4, 19.25], [6.552, 8.523, 16.123], [3.804, 6.952, 19.431], [2.138, 8.101, 19.189], [2.386, 9.593, 20.536], [4.047, 7.197, 24.682], [4.05, 4.392, 24.628], [3.622, 1.764, 19.107], [10.504, 2.35, 18.681], [0.545, 9.638, 24.627], [4.048, 5.766, 23.156], [6.684, 7.314, 17.894], [7.53, 5.612, 21.053], [7.554, 1.951, 24.697], [4.05, 0.519, 23.168], [0.551, 4.394, 24.624], [6.502, 4.564, 15.102], [5.804, 9.605, 22.678], [2.3, 6.885, 22.858], [5.804, 3.101, 24.263], [2.302, 1.633, 22.874], [9.591, 7.982, 20.283], [5.799, 6.879, 22.866], [7.518, 0.141, 21.11], [2.297, 9.609, 22.672], [9.302, 4.358, 22.673], [2.303, 3.105, 24.258], [5.803, 1.63, 22.881], [5.862, 4.532, 20.436], [4.8, 3.307, 15.11], [9.3, 1.634, 22.876], [7.551, 0.516, 23.169], [0.68, 5.583, 21.013], [9.931, 0.292, 15.028], [7.18, 0.064, 14.138], [2.299, 8.349, 24.252], [0.591, 0.07, 20.987], [7.077, 1.778, 18.127], [0.549, 5.768, 23.15], [7.554, 4.391, 24.631], [9.294, 9.608, 22.676], [9.312, 6.025, 20.249], [2.881, 8.964, 17.268], [0.55, 7.198, 24.678], [5.028, 9.33, 13.672], [9.638, 4.355, 13.326], [2.48, 1.84, 14.902], [6.871, 5.677, 16.604], [1.289, 9.727, 16.121], [9.89, 2.804, 16.898], [0.369, 0.817, 12.54], [6.851, 3.415, 19.178], [8.439, 0.354, 16.98], [9.294, 8.212, 16.652], [8.987, 4.699, 17.165], [5.821, 9.891, 15.284], [5.325, 5.811, 14.099], [2.263, 4.351, 20.582], [6.488, 4.302, 12.427], [3.335, 2.904, 16.142], [1.345, 0.323, 14.201], [0.544, 4.473, 14.251], [2.402, 9.366, 13.388], [9.774, 4.162, 19.1], [9.954, 9.789, 16.754], [4.171, 3.31, 20.266], [7.461, 3.101, 16.366], [1.672, 2.572, 19.962], [8.191, 1.441, 15.144], [2.675, 4.594, 16.199], [5.618, 6.0, 19.074], [4.102, 9.967, 15.998]]}, "run_times": ["melt and quench of 2 cells with the learned potential PET-MAD, 64 runs (172 atoms): 2,809 to 6,011 s each on 4 vCPUs (AMD EPYC, Intel Xeon).", "r²SCAN relaxation, 128 runs (172 atoms): 131 to 934 s each on 16 vCPUs (AMD EPYC, Intel Xeon).", "HSE06 single point, 4 runs (172 atoms): 763 to 1,164 s each on 16 vCPUs (Intel Xeon)."]}